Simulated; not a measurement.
{"property": "formation energy and charge levels of a defect in a 2D semiconductor or insulator", "host": "monolayer SnS (puckered)", "formula": "SnS", "defect": "Si on a site of Sn", "symbol": "Si_Sn", "series": ["Atoms on a site of Sn, in monolayer SnS, with what is put in changing", "Monolayers with Si on the site of a cation, with the host changing"], "method": "Plane-wave PAW DFT in our DFT code, on a free-standing monolayer that repeats only in its plane, with no symmetry and no vibrations. r²SCAN+rVV10 made 82 rough relaxations in a cell of 48 sites at one k-point, from different sites, remade bonds, random moves and net spins, and from the lowest neutral shapes among 120 relaxations in the learned potential PET-MAD and in another. r²SCAN+rVV10 relaxed the lowest few at each charge in the main cell of 100 sites at Γ, and HSE06, which has no dispersion here, relaxed the lowest few of those, and each charge's shape at the next. r²SCAN+rVV10 also tried HSE06's lowest. rev-vdW-DF2 relaxed only r²SCAN+rVV10's lowest, or failing that HSE06's. Each of these three functionals has its own lattice, which is held. Forces were brought under 0.025 eV/Å. The charges from −2 to +2 were tried. The screened hybrid is a single point on HSE06's structure. It is r²SCAN with a share of exact exchange that follows the sheet's calculated screening, from 10% at short range to 100% at long range. Spin–orbit coupling is only in the values that name it, which are single points with any moment along the normal. Each listed charge's lowest state in the main cell was tested by our DFT code's search for lower electronic states. A charged cell is corrected to a lone defect by our own form of the dielectric-slab correction (after Komsa and others, Phys. Rev. X 4, 031044), with r²SCAN+rVV10's static polarisabilities and the far atoms' potentials.", "lab_check_and_known_error": "This kind missed its lab check for levels, sites and ionisation energies, and passed it for the type of doping. The levels were measured by tunnelling in Mo and W dichalcogenides on substrates, while these sheets are free, and are themselves uncertain by 0.1 to 0.35 eV. With spin–orbit shifts added, HSE06's one-electron levels missed 21 measured depths by 0.30 eV on average (14% of the gap, against a mark of 10%), mostly by being shallower, and ordered 87% of clearly different pairs rightly. Its charge transition levels missed 12 by 0.29 eV (15%), the screened hybrid's by 0.27 (14%), and both ordered only 55% rightly. HSE06 had the measured type of doping in 24 of 26 cases, and the site, shape or spin in 10 of 14, some of them measured on thicker crystals, and two hosts' ionisation energies missed by 3% on average. Before doubtful measurements were set aside those were 25 of 29, 10 of 15 and, for three hosts, 6%. No formation energy was checked against a measurement. In r²SCAN+rVV10, and mostly in Mo and W dichalcogenides, a cell about twice as large moved formation energies and levels by 0.02 eV on average (under 1% of the mean energy or gap), though a shallow carrier's can move by 0.2. In that functional VASP repeated 49 formation energies to 0.02 eV on average (0.7% of their mean size), and 99 levels to under 0.01 eV (0.3% of the gap). In 59 cases from across this kind, a search with three times the starts found an HSE06 state that was over 0.1 eV lower (4% of a typical gap) at 10 of 195 charges, by up to 0.85 eV, though at none in a Mo or W dichalcogenide.", "definitions": "A defect counts as named while its guests stay near their sites and no other atom leaves its own by most of a bond. Other defects of the same atoms, such as swaps, weren't searched in full. Charge transition levels are thermodynamic, between the lowest shapes and spins found at each charge, and include the weakly screened energy of charging a sheet in vacuum. Of the band gaps, only the screened hybrid's and G₀W₀'s have that energy too, so a level just beyond another method's edge (a negative depth) can be inside a free sheet's gap. The screened hybrid's depths can be a few tenths of an eV too large, as its gap is mostly wider than G₀W₀'s and lacks spin–orbit coupling. A substrate or a dielectric would narrow the gap, and make donors and acceptors shallower. A carrier spreads over the cell if its mean weight on the outer half of the atoms is over 60% of that on all. A charge that is only such a carrier isn't counted, and a method that doesn't hold a charge has no value for its levels. A defect that is positive at mid-gap acts as a donor, and one that is negative as an acceptor, while a neutral one may still be a deep trap. There two charges are given where a level lies within 0.1 eV, and a neutral defect's spread carrier counts as given up. The screening length is 2π times the in-plane polarisability. One-electron levels are Kohn–Sham eigenvalues above that method's valence band, aligned by the far atoms with no charge correction. They're among the ten bands on either side of the last filled one, less those that spread over the cell. Without spin or spin–orbit coupling each holds two electrons. HSE06's solid reservoirs have r²SCAN+rVV10's cells, which are scaled to its own minimum unless they hold layers, chains or molecules. In a limit that is rich in one of the host's elements, the monolayer sets the other's, and no further compound is considered. A method in which the monolayer is unstable against its elements has no such limits. Heights count from the bent sheet, and nearest atoms are in Å from the defect's middle, with z along the normal. Moments are Hirshfeld's. A small v is a vacancy.", "notes": ["In HSE06 and r²SCAN+rVV10 neutral Si_Sn is metastable, since the same atoms are lower as another defect, which is described at the end. No barrier between them was calculated, and no other neutral value is of that form.", "Si_Sn(-2) bends or strains the whole cell, so its energy depends on the cell's size.", "Si_Sn(-2) fits the model of its charge poorly, so its correction is less sure.", "In the screened hybrid the charge -2 is stable over less than 0.15 eV, which is within the method's error."], "host_values": {"lattice_constants_Å": {"HSE06": [3.965, 4.439], "r²SCAN+rVV10": [3.959, 4.353], "rev-vdW-DF2": [4.053, 4.243]}, "bonds_in_HSE06_Å": {"Sn–S": [2.57, 2.66]}, "band_gap_eV": {"HSE06": 2.23, "screened hybrid": 3.08, "r²SCAN+rVV10": 1.87, "rev-vdW-DF2": 1.51, "r²SCAN+rVV10 with spin–orbit coupling": 1.79, "G₀W₀ from r²SCAN, on HSE06's structure": 3.07}, "valence_band_from_the_vacuum_eV": {"HSE06": -5.21, "screened hybrid": -5.67, "r²SCAN+rVV10": -4.95, "rev-vdW-DF2": -4.79, "r²SCAN+rVV10 with spin–orbit coupling": -4.96}, "static_screening_length_in_r²SCAN+rVV10_Å": 79.6, "carriers_trapped_by_the_perfect_sheet": {"about": "In the same cells and methods, the sheet with no defect was searched for a pair of holes or of electrons that traps itself, from joined atoms and broken bonds, and in HSE06 for a single carrier, from a few distortions. A positive depth means that they are lower trapped than in the band, and a negative one that the state is metastable. No barrier to trapping was calculated, and none of this was checked against a measurement.", "states": [{"carriers": "an electron", "structure_in_HSE06": "Of the host's atoms, these have drawn together: S–Sn from 3.37 to 2.67 Å. Of the host's atoms, these have drawn apart: S–Sn from 2.66 to 3.12 Å, S–Sn from 2.66 to 3.15 Å and S–Sn from 2.66 to 3.26 Å. The sheet bends by 0.3 Å across the cell. The largest moment is 0.31 μB, on Sn.", "transition": "(0/-1)", "below_the_conduction_band_eV": {"HSE06": -0.44, "screened hybrid": -0.01}}, {"carriers": "two electrons", "structure_in_HSE06": "Of the host's atoms, these have drawn together: S–Sn from 3.37 to 2.61 Å, S–Sn from 3.37 to 2.69 Å, S–Sn from 3.37 to 2.75 Å and Sn–Sn from 4.16 to 3.01 Å. Of the host's atoms, these have drawn apart: S–Sn from 2.66 to 3.18 Å, S–Sn from 2.66 to 3.24 Å and S–Sn from 2.66 to 3.52 Å. The sheet bends by 0.4 Å across the cell.", "transition": "(0/-2)", "below_the_conduction_band_eV": {"HSE06": -0.16, "screened hybrid": 0.28, "r²SCAN+rVV10": -0.3}}, {"carriers": "a hole", "structure_in_HSE06": "No bond is made or broken. The sheet bends by 0.2 Å across the cell. The largest moment is 0.32 μB, on Sn.", "transition": "(+1/0)", "above_the_valence_band_eV": {"HSE06": -0.15, "screened hybrid": 0.23}}, {"carriers": "two holes", "structure_in_HSE06": "Of the host's atoms, these have drawn together: S–Sn from 3.37 to 2.60 Å (×2). Of the host's atoms, these have drawn apart: S–Sn from 2.66 to 3.47 Å (×2). The sheet bends by 0.5 Å across the cell.", "transition": "(+2/0)", "above_the_valence_band_eV": {"HSE06": -0.08, "screened hybrid": 0.26, "r²SCAN+rVV10": -0.36}}]}, "formation_energy_eV_per_formula_unit": {"HSE06": -0.82, "r²SCAN+rVV10": -0.77, "rev-vdW-DF2": -0.83}}, "formation_energy_when_neutral_eV": {"caution": "Some of these results are doubtful; see the notes after them.", "from diamond-structure Si and α-Sn": {"HSE06": 0.79, "r²SCAN+rVV10": 0.88, "rev-vdW-DF2": 0.85}, "on the two limits": "They are lower bounds, since a guest's own compounds with the host's elements may form first, which can raise them by several eV.", "Sn-rich, with Si from diamond-structure Si": {"HSE06": 0.79, "r²SCAN+rVV10": 0.88, "rev-vdW-DF2": 0.85}, "S-rich, with Si from diamond-structure Si": {"HSE06": -0.02, "r²SCAN+rVV10": 0.11, "rev-vdW-DF2": 0.01}, "notes_on_the_results": {"caution": ["At the charge 0 the same atoms were 0.2 eV lower as another defect, in HSE06, which isn't counted."]}}, "charge_with_the_Fermi_level_at_mid_gap": {"HSE06": "0", "screened hybrid": "0", "r²SCAN+rVV10": "0", "rev-vdW-DF2": "0"}, "charges_stable_within_the_gap": {"HSE06": [2, 1, 0], "screened hybrid": [2, 1, 0, -2]}, "charge_transition_levels": [{"transition": "(+2/+1)", "caution": "Some of these results are doubtful; see the notes after them.", "from_the_vacuum_eV": {"HSE06": -5.0, "screened hybrid": -5.18, "r²SCAN+rVV10": -5.15, "rev-vdW-DF2": -4.99, "r²SCAN+rVV10 with spin–orbit coupling": -5.17}, "above_the_valence_band_eV": {"HSE06": 0.21, "screened hybrid": 0.5, "r²SCAN+rVV10": -0.2, "rev-vdW-DF2": -0.2, "r²SCAN+rVV10 with spin–orbit coupling": -0.2}, "below_the_conduction_band_eV": {"HSE06": 2.02, "screened hybrid": 2.59, "r²SCAN+rVV10": 2.07, "rev-vdW-DF2": 1.71, "r²SCAN+rVV10 with spin–orbit coupling": 1.99}, "notes_on_the_results": {"caution": ["At the charge +2 the same atoms were 0.8 eV lower as another defect, in HSE06, which isn't counted."]}}, {"transition": "(+1/0)", "caution": "Some of these results are doubtful; see the notes after them.", "from_the_vacuum_eV": {"HSE06": -4.55, "screened hybrid": -4.57, "r²SCAN+rVV10": -4.55, "rev-vdW-DF2": -4.62, "r²SCAN+rVV10 with spin–orbit coupling": -4.56}, "above_the_valence_band_eV": {"HSE06": 0.66, "screened hybrid": 1.1, "r²SCAN+rVV10": 0.41, "rev-vdW-DF2": 0.17, "r²SCAN+rVV10 with spin–orbit coupling": 0.4}, "below_the_conduction_band_eV": {"HSE06": 1.57, "screened hybrid": 1.98, "r²SCAN+rVV10": 1.46, "rev-vdW-DF2": 1.33, "r²SCAN+rVV10 with spin–orbit coupling": 1.39}, "notes_on_the_results": {"caution": ["At the charge 0 the same atoms were 0.2 eV lower as another defect, in HSE06, which isn't counted."]}}, {"transition": "(0/-1)", "caution": "Some of these results are doubtful; see the notes after them.", "from_the_vacuum_eV": {"HSE06": -2.84, "screened hybrid": -2.86, "r²SCAN+rVV10": -2.8, "r²SCAN+rVV10 with spin–orbit coupling": -2.82}, "above_the_valence_band_eV": {"HSE06": 2.37, "screened hybrid": 2.81, "r²SCAN+rVV10": 2.16, "r²SCAN+rVV10 with spin–orbit coupling": 2.14}, "below_the_conduction_band_eV": {"HSE06": -0.14, "screened hybrid": 0.27, "r²SCAN+rVV10": -0.29, "r²SCAN+rVV10 with spin–orbit coupling": -0.36}, "notes_on_the_results": {"caution": ["In HSE06 and the screened hybrid the perfect sheet's own level for trapped electrons is deeper than this one or within 0.2 eV of it, so in this step the defect holds them little better, if at all. At the charge 0 the same atoms were 0.2 eV lower as another defect, in HSE06, which isn't counted. In HSE06 the charge -1 is never the lowest (negative U)."]}}, {"transition": "(-1/-2)", "caution": "Some of these results are doubtful; see the notes after them.", "from_the_vacuum_eV": {"HSE06": -3.0, "screened hybrid": -3.01, "r²SCAN+rVV10": -2.93, "r²SCAN+rVV10 with spin–orbit coupling": -2.95}, "above_the_valence_band_eV": {"HSE06": 2.22, "screened hybrid": 2.66, "r²SCAN+rVV10": 2.03, "r²SCAN+rVV10 with spin–orbit coupling": 2.01}, "below_the_conduction_band_eV": {"HSE06": 0.02, "screened hybrid": 0.42, "r²SCAN+rVV10": -0.16, "r²SCAN+rVV10 with spin–orbit coupling": -0.22}, "notes_on_the_results": {"caution": ["In HSE06 and the screened hybrid the perfect sheet's own level for trapped electrons is deeper than this one or within 0.2 eV of it, so in this step the defect holds them little better, if at all. At the charge -2 the same atoms were 0.4 eV lower as another defect, in r²SCAN+rVV10's rough search, though against the neutral state the counted one then gained most of that in the main cell. In HSE06 the charge -1 is never the lowest (negative U)."]}}, {"transition": "(0/-2)", "caution": "Some of these results are doubtful; see the notes after them.", "from_the_vacuum_eV": {"HSE06": -2.92, "screened hybrid": -2.94, "r²SCAN+rVV10": -2.86, "rev-vdW-DF2": -2.78, "r²SCAN+rVV10 with spin–orbit coupling": -2.89}, "above_the_valence_band_eV": {"HSE06": 2.29, "screened hybrid": 2.74, "r²SCAN+rVV10": 2.09, "rev-vdW-DF2": 2.01, "r²SCAN+rVV10 with spin–orbit coupling": 2.08}, "below_the_conduction_band_eV": {"HSE06": -0.06, "screened hybrid": 0.35, "r²SCAN+rVV10": -0.22, "rev-vdW-DF2": -0.51, "r²SCAN+rVV10 with spin–orbit coupling": -0.29}, "notes_on_the_results": {"caution": ["In HSE06 and the screened hybrid the perfect sheet's own level for trapped electrons is deeper than this one or within 0.2 eV of it, so in this step the defect holds them little better, if at all. At the charge 0 the same atoms were 0.2 eV lower as another defect, in HSE06, which isn't counted. At the charge -2 the same atoms were 0.4 eV lower as another defect, in r²SCAN+rVV10's rough search, though against the neutral state the counted one then gained most of that in the main cell."]}}], "agreement_of_the_methods": "HSE06, r²SCAN+rVV10 and rev-vdW-DF2 agree on the sign of the formation energy from the elements, and span 0.09 eV, or 10% of the largest. HSE06, screened hybrid, r²SCAN+rVV10 and rev-vdW-DF2 agree on its charge at mid-gap. From the vacuum, the 4 functionals' (+2/+1) levels span 0.19 eV, or 9% of HSE06's gap. From the vacuum, the 4 functionals' (+1/0) levels span 0.07 eV, or 3% of HSE06's gap. From the vacuum, the 3 functionals' (0/-1) levels span 0.06 eV, or 3% of HSE06's gap. From the vacuum, the 3 functionals' (-1/-2) levels span 0.08 eV, or 4% of HSE06's gap. From the vacuum, the 4 functionals' (0/-2) levels span 0.16 eV, or 7% of HSE06's gap.", "states": [{"charge": 2, "method": "HSE06", "net_spin_μB": 0, "structure": "One Si lies 1.06 Å inwards and 0.64 Å sideways from a site of Sn, with 3 S at 2.03 and 2.05 (×2) Å. The sheet bends by 0.2 Å across the cell.", "Bader_charges_e": ["Si +2.56"], "one_electron_levels_in_the_gap_eV": {"HSE06": ["1.91: empty, 39% on S, 39% on Sn, 22% on Si"], "r²SCAN+rVV10 with spin–orbit coupling": ["1.37 (×2): empty"]}, "charge_correction_eV": 2.03, "nearest_atoms": ["Si 0.00 -0.32 0.26", "S 0.00 0.84 -1.41", "S -1.76 -1.12 0.93", "S 1.77 -1.12 0.92", "Sn -2.07 -1.96 -1.69", "Sn 2.07 -1.96 -1.69", "S 1.96 3.08 1.00", "S -1.96 3.08 1.01", "S 0.00 -3.55 -1.24", "Sn 0.00 -4.15 1.33"]}, {"charge": 1, "method": "HSE06", "net_spin_μB": 1, "structure": "One Si lies 0.68 Å inwards and 0.23 Å sideways from a site of Sn, with 3 S at 2.13 and 2.16 (×2) Å. The sheet bends by 0.2 Å across the cell.", "largest_moments_μB": ["Si 0.54", "S 0.11", "S 0.09", "S 0.09"], "Bader_charges_e": ["Si +1.95"], "one_electron_levels_in_the_gap_eV": {"HSE06": ["0.09: up, filled, 58% on S, 25% on Sn, 18% on Si", "1.83: down, empty, 43% on Si, 40% on S, 17% on Sn"], "r²SCAN+rVV10 with spin–orbit coupling": ["1.41: empty"]}, "charge_correction_eV": 0.51, "nearest_atoms": ["Si 0.00 0.00 0.63", "S 0.00 0.76 -1.36", "S -1.75 -1.25 0.87", "S 1.75 -1.25 0.87", "S -1.96 2.93 0.96", "S 1.96 2.93 0.96", "Sn 1.97 -2.02 -1.65", "Sn -1.98 -2.02 -1.65", "Sn -3.95 0.47 1.32", "Sn 3.95 0.47 1.32"]}, {"charge": 0, "method": "HSE06", "net_spin_μB": 0, "structure": "One Si lies 0.28 Å inwards and 0.16 Å sideways from a site of Sn, with 3 S at 2.27 and 2.33 (×2) Å.", "Bader_charges_e": ["Si +1.29"], "one_electron_levels_in_the_gap_eV": {"HSE06": ["0.16: filled, 53% on S, 27% on Si, 21% on Sn"], "r²SCAN+rVV10 with spin–orbit coupling": ["0.15 (×2): filled"]}, "nearest_atoms": ["Si 0.00 0.00 1.10", "S 0.00 0.60 -1.09", "S -1.78 -1.49 0.89", "S 1.78 -1.49 0.89", "S -1.99 2.84 1.05", "S 1.99 2.84 1.05", "Sn -3.84 0.19 1.40", "Sn 3.84 0.19 1.39", "Sn -1.95 -2.11 -1.60", "Sn 1.95 -2.11 -1.61"], "next_states_found": [{"higher_by_eV": {"HSE06": 0.11}, "net_spin_μB": 0, "structure": "One S lies 0.93 Å outwards and 1.00 Å sideways from a site of S, with 1 Si at 2.10 Å and 1 Sn at 2.57 Å. From it, that site's other neighbours are 1 Sn at 4.17 Å. One Si lies 1.25 Å inwards and 1.17 Å sideways from a site of Sn, with 3 S at 2.10, 2.19 and 2.21 Å and 1 Sn at 2.72 Å. Those two sites are 2.66 Å apart. The sheet bends by 0.3 Å across the cell."}]}, {"charge": -1, "method": "HSE06", "net_spin_μB": 1, "structure": "One S lies 0.68 Å outwards and 0.90 Å sideways from a site of S, with 1 Si at 2.11 Å and 1 Sn at 2.58 Å. From it, that site's other neighbours are 1 Sn at 4.11 Å. One Si lies 1.47 Å inwards and 1.12 Å sideways from a site of Sn, with 3 S at 2.11, 2.19 and 2.21 Å and 1 Sn at 2.65 Å. Those two sites are 2.66 Å apart. Of the host's atoms, these have drawn apart: S–Sn from 2.66 to 3.23 Å. The sheet bends by 0.5 Å across the cell.", "largest_moments_μB": ["Sn 0.37", "Sn 0.24", "S 0.06"], "Bader_charges_e": ["S -1.24", "Si +1.71"], "one_electron_levels_in_the_gap_eV": {"HSE06": ["0.10: up, filled, 49% on S, 41% on Sn, 10% on Si", "1.24: up, filled, 65% on Sn, 30% on S", "0.15: down, filled, 45% on S, 42% on Sn, 13% on Si", "2.10: down, empty, 65% on Sn, 31% on S"], "r²SCAN+rVV10 with spin–orbit coupling": ["0.07: filled", "0.12: filled", "1.22: filled"]}, "charge_correction_eV": 0.54, "nearest_atoms": ["S -0.84 -0.32 1.46", "Si 0.22 -0.36 -0.36", "S 0.53 1.46 -1.53", "S 2.25 -1.02 0.20", "Sn -3.11 0.89 1.35", "Sn -0.77 -1.75 -2.39", "Sn 2.45 -1.88 -2.21", "Sn -3.25 -3.73 1.27", "S 2.59 3.41 0.89", "Sn 0.68 -3.84 1.06", "S -1.43 3.47 0.92", "S 0.71 -3.77 -1.52", "S -3.26 1.19 -1.20", "Sn 4.33 0.71 0.97", "S -3.27 -3.43 -1.23", "S -5.18 -1.10 0.94"], "next_states_found": [{"higher_by_eV": {"HSE06": 0.07}, "net_spin_μB": 1, "structure": "One S lies 0.82 Å outwards and 0.65 Å sideways from a site of S, with 1 Si at 2.10 Å and 1 Sn at 2.55 Å. From it, that site's other neighbours are 1 Sn at 4.16 Å. One Si lies 1.00 Å inwards and 1.33 Å sideways from a site of S, with 3 S at 2.10 and 2.20 (×2) Å and 1 Sn at 2.69 Å. A site of Sn is empty, and around it S–S is 3.34 Å, against 3.66 Å in the perfect sheet. Those two sites are 2.66 Å apart. Of the host's atoms, these have drawn apart: S–Sn from 2.66 to 3.12 Å. The sheet bends by 0.4 Å across the cell."}]}, {"charge": -2, "method": "HSE06", "net_spin_μB": 0, "structure": "One S lies 0.38 Å beyond the sheet's outer plane of atoms, with 1 Si at 2.12 Å and 1 Sn at 2.55 Å. One Si lies 1.47 Å inwards and 1.04 Å sideways from a site of Sn, with 3 S at 2.12 and 2.20 (×2) Å and 1 Sn at 2.61 Å. A site of S is empty, and around it Sn–Sn is 5.13 Å, against 4.16 Å in the perfect sheet. Those two sites are 2.66 Å apart. Of the host's atoms, these have drawn together: Sn–Sn from 3.96 to 2.95 Å. Of the host's atoms, these have drawn apart: S–Sn from 2.66 to 3.26 Å, S–Sn from 2.66 to 3.47 Å and S–Sn from 2.66 to 3.70 Å. The sheet bends by 0.8 Å across the cell.", "Bader_charges_e": ["S -1.25", "Si +1.69"], "one_electron_levels_in_the_gap_eV": {"HSE06": ["0.12: filled, 45% on S, 42% on Sn, 13% on Si", "1.05: filled, 73% on Sn, 22% on S"], "r²SCAN+rVV10 with spin–orbit coupling": ["0.08 (×2): filled", "0.97 (×2): filled"]}, "charge_correction_eV": 2.14, "nearest_atoms": ["S -0.29 0.09 1.28", "Si 0.56 -0.12 -0.65", "S 0.82 1.75 -1.78", "S 2.60 -0.88 -0.32", "Sn -2.59 1.19 1.22", "Sn -0.47 -1.41 -2.66", "Sn 2.46 -1.69 -2.84", "Sn 0.88 -3.50 0.67", "Sn -3.08 -3.58 1.07", "S 2.84 3.61 0.75", "S -1.19 3.68 0.80", "Sn 4.48 0.79 0.71", "S 0.87 -3.61 -1.88", "S -2.98 1.43 -1.30", "S -4.98 -0.99 0.79"]}], "lowest_neutral_shapes_of_the_search": [{"method": "r²SCAN+rVV10, roughly, in the small cell", "above_the_lowest_eV": 0.0, "net_spin_μB": 0, "structure": "One Si lies 0.28 Å inwards and 0.18 Å sideways from a site of Sn, with 3 S at 2.28, 2.33 and 2.35 Å."}, {"method": "r²SCAN+rVV10, roughly, in the small cell", "above_the_lowest_eV": 0.25, "net_spin_μB": 0, "structure": "One S lies 1.01 Å outwards and 0.95 Å sideways from a site of S, with 1 Si at 2.09 Å and 1 Sn at 2.59 Å. From it, that site's other neighbours are 1 Sn at 4.15 Å. One Si lies 1.21 Å inwards and 1.21 Å sideways from a site of Sn, with 3 S at 2.09, 2.19 and 2.23 Å and 1 Sn at 2.71 Å. Those two sites are 2.67 Å apart. The sheet bends by 0.2 Å across the cell."}, {"method": "r²SCAN+rVV10, roughly, in the small cell", "above_the_lowest_eV": 0.68, "net_spin_μB": 0, "structure": "One Si lies 1.72 Å inwards and 0.93 Å sideways from a site of Sn, with 3 S at 2.11 and 2.17 (×2) Å and 2 Sn at 2.73 and 2.75 Å. The sheet bends by 0.2 Å across the cell."}, {"method": "r²SCAN+rVV10, roughly, in the small cell", "above_the_lowest_eV": 0.78, "net_spin_μB": 0, "structure": "One Si lies 1.71 Å inwards and 1.00 Å sideways from a site of Sn, with 3 S at 2.08 and 2.21 (×2) Å and 2 Sn at 2.77 and 2.80 Å. The sheet bends by 0.3 Å across the cell."}], "the_same_neutral_atoms_as_another_defect": {"lower_by_eV": {"HSE06": 0.2, "r²SCAN+rVV10": 0.15}, "method": "HSE06", "net_spin_μB": 0, "structure": "One Sn lies 1.11 Å beyond the sheet's outer plane of atoms, in a hollow, with 2 S at 2.57 Å and 1 Si at 2.68 Å. One Si lies 0.60 Å inwards and 0.17 Å sideways from a site of Sn, with 3 S at 2.18 Å and 1 Sn at 2.68 Å. A site of Sn is empty, and around it S–S is 3.86 (×2) and 3.97 Å, against 3.66 and 3.96 Å in the perfect sheet. Those two sites are 4.44 Å apart, in one plane of atoms. The sheet bends by 0.2 Å across the cell."}, "run_times": ["r²SCAN+rVV10 single point in our DFT code (48 atoms): 20 s on 4 vCPUs (AMD EPYC).", "r²SCAN+rVV10 rough relaxations of the search, up to eight in turn, in our DFT code, 16 runs (48 atoms): 48 to 1,123 s each on 4 vCPUs (AMD EPYC 9755).", "relaxations with a learned potential, and not DFT (48 atoms): 8 s on one shared H100.", "relaxations with the learned potential PET-MAD, and not DFT (48 atoms): 64 s on 16 vCPUs (Intel Xeon).", "r²SCAN+rVV10 single point in our DFT code, 7 runs (100 atoms): 27 to 131 s each on 16 vCPUs (AMD EPYC, AMD EPYC 9755, Intel Xeon 6975P-C).", "r²SCAN+rVV10 relaxation in our DFT code, 13 runs (100 atoms): 83 to 369 s each on 16 vCPUs (AMD EPYC 9755, Intel Xeon 6975P-C, Intel Xeon Platinum 8488C).", "HSE06 single point in our DFT code (100 atoms): 14 s on one H100.", "HSE06 relaxation in our DFT code, 19 runs (100 atoms): 13 to 42 s each on one H100.", "r²SCAN+rVV10 search for a lower electronic state in our DFT code, 7 runs (100 atoms): 145 to 295 s each on 16 vCPUs (AMD EPYC 9755, Intel Xeon 6975P-C, Intel Xeon Platinum 8488C).", "HSE06 search for a lower electronic state in our DFT code, 7 runs (100 atoms): 29 to 36 s each on one H100.", "screened hybrid single point in our DFT code (100 atoms): 29 s on one H100.", "screened hybrid single point with a search for a lower electronic state in our DFT code, 5 runs (100 atoms): 38 to 90 s each on one H100.", "rev-vdW-DF2 single point in our DFT code (100 atoms): 29 s on 16 vCPUs (AMD EPYC).", "rev-vdW-DF2 relaxation with a search for a lower electronic state in our DFT code, 5 runs (100 atoms): 84 to 348 s each on 16 vCPUs (AMD EPYC 9755).", "r²SCAN+rVV10 spin–orbit single point in our DFT code (100 atoms): 15 s on one H200.", "r²SCAN+rVV10 spin–orbit single point with a search for a lower electronic state in our DFT code, 5 runs (100 atoms): 13 to 27 s each on one H100."]}